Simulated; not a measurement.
{"formula": "P", "space_group": "P-1", "property": "lattice thermal conductivity", "of": {"temperature_K": 600}, "method": {"name": "the phonons' Boltzmann equation with three-phonon, four-phonon and isotope scattering, and wave-like tunnelling between branches, on forces from r²SCAN+rVV10", "program": "The DFT code, phono3py 4.13 and FourPhonon 1.3, with our own scripts for the force constants", "known_error": "In our test of r²SCAN+rVV10 near 300 K on 14 crystals of layers or chains, and none of molecules, it was typically a factor of 1.4 from the measured value, and mostly too high."}, "notes": ["The conductivity is a mean over directions, for the perfect lattice as it is at 0 K, whether or not that survives to this temperature.", "The force constants were fitted to the forces in 142 randomly displaced supercells.", "Across weak bonds the value is the least sure: in three layered crystals, other random supercells moved it by 11 to 24%, and the ratio of the best direction to the worst by up to 37%.", "The strongest bonds set the cubic forces' share, which says little of a loosely held atom.", "The carriers' medians are weighted by the heat that each mode carries, and that of the free path needn't be the product of the other two. These medians follow whichever modes still carry the heat, so more scattering can raise them.", "The carriers' speed along a direction is only its part that way, and the figures that name no direction are of the mean.", "Branches are counted from the lowest at each wavevector.", "The phonons' mesh has 105 wavevectors, and a listed mode's share of the heat is that of all its equivalent wavevectors together. The modes nearest Γ also stand for the longer waves that the mesh misses, so their shares, and those of the lowest frequencies, depend on the mesh. The four-phonon rates are sampled at random, so the lifetime and share of a mode that is scattered mostly that way can be far off.", "Tunnelling between branches is in the conductivity, and is left out of the shares of the heat and of the medians.", "Wavevectors q are in the reciprocal axes of the conventional cell.", "The remaining notes are on the crystal's structure and ground state.", "The gap in r²SCAN+rVV10 is typically 20 to 30% too narrow, by our tests."], "values": {"conductivity_W_per_m_K": 3.0, "conductivity_by_axis_W_per_m_K": {"a": 2.0, "b": 5.7, "c": 1.8}, "principal_conductivities_W_per_m_K": [0.5, 0.67, 7.8], "isotopically_pure_conductivity_W_per_m_K": 3.0, "conductivity_in_100_nm_grains_W_per_m_K": 2.4, "conductivity_by_axis_within_one_100_nm_grain_W_per_m_K": {"a": 1.6, "b": 4.5, "c": 1.4}, "frequency_below_which_heat_is_carried_in_100_nm_grains_cm-1": {"50%": 83, "90%": 210}, "percent_of_heat_by_the_lowest_three_branches_in_100_nm_grains": 24, "lattice_thermal_diffusivity_mm2_per_s": 1.7, "isochoric_heat_capacity_MJ_per_m3_K": 1.78, "heat_carriers": {"median_free_path_nm": 16, "median_speed_km_per_s": 2.9, "median_lifetime_ps": 5.2, "percent_of_heat_capacity_that_carries_half_the_heat": 1.5}, "heat_carriers_along_the_best_direction": {"median_speed_km_per_s": 3.1, "median_lifetime_ps": 4.6, "percent_of_heat_capacity_that_carries_half_the_heat": 1.3}, "heat_carriers_along_the_worst_direction": {"median_speed_km_per_s": 1.1, "median_lifetime_ps": 11, "percent_of_heat_capacity_that_carries_half_the_heat": 0.29}, "frequency_below_which_heat_is_carried_cm-1": {"50%": 74, "90%": 204}, "percent_of_heat_by_frequency_cm-1": {"0 to 25": 10, "25 to 50": 30, "50 to 75": 10, "75 to 100": 16, "100 to 125": 5, "125 to 150": 9, "150 to 175": 4, "175 to 200": 5, "200 to 225": 8, "over 225": 3}, "percent_of_heat_by_branch": {"1": 7, "2": 13, "3": 12, "4": 6, "5": 1, "6": 1, "7 to 126": 59}, "modes_that_carry_the_most_heat": [{"branch": 3, "at": "q = (1/7, 0, −1/7)", "equivalent_wavevectors": 2, "frequency_cm-1": 33, "speed_km_per_s": 7.7, "lifetime_ps": 28, "percent_of_heat": 8.7}, {"branch": 4, "at": "q = (0, 1/5, 0)", "equivalent_wavevectors": 2, "frequency_cm-1": 43, "speed_km_per_s": 6.8, "lifetime_ps": 13, "percent_of_heat": 2.6}, {"branch": 2, "at": "q = (−1/7, 1/5, 1/7)", "equivalent_wavevectors": 2, "frequency_cm-1": 19, "speed_km_per_s": 4.9, "lifetime_ps": 21, "percent_of_heat": 2.3}, {"branch": 11, "at": "q = (1/7, 1/5, −1/7)", "equivalent_wavevectors": 2, "frequency_cm-1": 71, "speed_km_per_s": 6.2, "lifetime_ps": 10, "percent_of_heat": 1.7}, {"branch": 2, "at": "q = (−2/7, 2/5, 2/7)", "equivalent_wavevectors": 2, "frequency_cm-1": 35, "speed_km_per_s": 5.4, "lifetime_ps": 12, "percent_of_heat": 1.2}, {"branch": 2, "at": "q = (1/7, 0, −10/21)", "equivalent_wavevectors": 2, "frequency_cm-1": 34, "speed_km_per_s": 5.8, "lifetime_ps": 7.5, "percent_of_heat": 1.2}, {"branch": 4, "at": "q = (0, 1/5, 1/3)", "equivalent_wavevectors": 2, "frequency_cm-1": 44, "speed_km_per_s": 5.5, "lifetime_ps": 7.5, "percent_of_heat": 1.1}, {"branch": 1, "at": "q = (0, 1/5, 0)", "equivalent_wavevectors": 2, "frequency_cm-1": 14, "speed_km_per_s": 2.7, "lifetime_ps": 31, "percent_of_heat": 1.0}], "heat_capacity_weighted_anharmonic_linewidth_percent_of_frequency": 2.4, "that_linewidth_without_four_phonon_scattering_percent": 0.8, "cubic_forces_at_classical_thermal_displacements_percent_of_harmonic": 20, "four_phonon_percent_of_heat_carrying_phonons_scattering": 17, "tunnelling_percent_of_conductivity": 10}, "structure": {"cell": {"a": 7.134, "b": 11.684, "c": 12.376, "alpha": 105.01, "beta": 107.13, "gamma": 96.34}, "sites": [["P", "2i", 0.0042, 0.4296, 0.3366], ["P", "2i", 0.0362, 0.9495, 0.4209], ["P", "2i", 0.0379, 0.1029, 0.3457], ["P", "2i", 0.0369, 0.4732, 0.7955], ["P", "2i", 0.0467, 0.9887, 0.8463], ["P", "2i", 0.0822, 0.4172, 0.0656], ["P", "2i", 0.1193, 0.8342, 0.9082], ["P", "2i", 0.181, 0.2699, 0.1344], ["P", "2i", 0.2305, 0.6585, 0.3328], ["P", "2i", 0.2344, 0.8273, 0.6478], ["P", "2i", 0.2422, 0.7243, 0.7733], ["P", "2i", 0.2506, 0.1858, 0.6565], ["P", "2i", 0.2574, 0.7756, 0.2233], ["P", "2i", 0.2898, 0.3689, 0.3291], ["P", "2i", 0.2981, 0.2406, 0.8481], ["P", "2i", 0.3635, 0.0808, 0.9054], ["P", "2i", 0.3842, 0.6705, 0.089], ["P", "2i", 0.4038, 0.499, 0.129], ["P", "2i", 0.4627, 0.5449, 0.3249], ["P", "2i", 0.4889, 0.9737, 0.7723], ["P", "2i", 0.489, 0.0825, 0.65]], "relaxed_in": "r²SCAN+rVV10", "starting_structure": "a calculated one from the Materials Project"}, "ground_state": {"method": "r²SCAN+rVV10", "program": "dft", "energy_above_hull_meV_per_atom": 0, "magnetic_order": "none"}, "notes_on_the_results": {"notes": ["The direction of the lowest principal value lies 31° from the normal to b and c.", "The conductivity would be 28% higher without four-phonon scattering, and 2% lower in the relaxation-time approximation.", "Our own correction for the longest sound waves, which phono3py's mesh samples poorly, gives 9% of the conductivity.", "The grains' walls are taken to scatter every phonon. The conductivity in grains includes 0.31 W/(m K) of tunnelling, which was calculated again with the walls' scattering added to the modes' widths. The values by axis within one grain include tunnelling.", "Tunnelling isn't calculated again for the mean values without four-phonon scattering and with one isotope of each element, but is held at 0.30 W/(m K).", "By the fitted force constants, the lowest optical mode at Γ is 39 cm⁻¹; and the lowest mode of the waves that double the cell, at q = (0, 0, 1/2), is 16 cm⁻¹. Under 40 cm⁻¹ the fit can be off by tens of cm⁻¹, and can hide a weak instability.", "A separate calculation of its harmonic spectrum, by frozen waves, found no imaginary mode at its own wavevectors."]}, "run_times": {"this_property": ["Drawing of randomly displaced supercells: 9 s on 4 vCPUs (AMD EPYC).", "r²SCAN+rVV10 single point, 146 runs: from 11 s (126 atoms, 2 k-points) to 1.9 min (210 atoms, 2×2×2 k-mesh) on 16 vCPUs, summing to 70 min.", "phono3py and FourPhonon, phonon Boltzmann transport with three-phonon scattering and randomly sampled four-phonon processes, after a fit of force constants to given forces (42 atoms, 105 three-phonon q-points): 90 min on 16 vCPUs (Intel Xeon).", "Together these used 43 vCPU-hours."]}}